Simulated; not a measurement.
{"formula": "Bi4GeTe7", "space_group": "P-3m1", "property": "point defect", "of": {"defect": "Te vacancy", "site": ["Te", "2d", "1/3", "2/3", 0.6549]}, "method": {"name": "HSE06 supercell at one k-point, with the atoms held where r²SCAN+rVV10 left them after a search in PBEsol, and corrected for its size", "program": "VASP 6.6.1, with our DFT code for the band gap and the permittivities, and pydefect 0.10.1 for the correction", "known_error": "Seven anion vacancies' levels were 0.5 eV from measured ones on average."}, "notes": ["Only the nearest neighbours are listed, so longer bonds may be left out.", "The remaining notes are on the crystal's structure and ground state.", "Without spin–orbit coupling, the gap in r²SCAN+rVV10 of a compound of Pb, Bi or Po can be far wider than the real one, as it is in PbTe and Bi₂Te₃.", "With spin–orbit coupling a gap in r²SCAN+rVV10 is usually too narrow, so it needn't be nearer the real one than the gap without."], "caution": "Some of these results are doubtful; see the notes after them.", "values": {"host_band_gap_eV": 0.95, "stable_charges": [2, 0, -2], "further_charges_may_be_stable": true, "transition_levels": [{"charges": "+2/0", "above_valence_band_eV": 0.55, "below_conduction_band_eV": 0.4}, {"charges": "0/-2", "above_valence_band_eV": 0.72, "below_conduction_band_eV": 0.23}]}, "structure": {"cell": {"a": 4.359, "c": 24.436}, "sites": [["Bi", "2d", "1/3", "2/3", 0.1523], ["Bi", "2d", "1/3", "2/3", 0.4159], ["Ge", "1a", 0, 0, 0], ["Te", "1b", 0, 0, 0.5], ["Te", "2c", 0, 0, 0.2231], ["Te", "2d", "1/3", "2/3", 0.6549], ["Te", "2d", "1/3", "2/3", 0.9329]], "relaxed_in": "r²SCAN+rVV10", "starting_structure": "a calculated one from the Materials Project"}, "ground_state": {"method": "r²SCAN+rVV10", "program": "our DFT code", "energy_above_hull_meV_per_atom": 11, "magnetic_order": "none"}, "notes_on_the_results": {"notes": ["Charges from +2 to −2 were calculated, in a supercell of 84 atoms whose images lie 11.5 Å apart. There, at one mean-value k-point, away from Γ, VASP relaxed 16 defect structures with PBEsol, and then, with r²SCAN+rVV10, the best at each charge that the defect held. A relaxation stops, often at its first step in the second functional, once it is predicted to gain under 4 meV more in the first or 8 meV in the second, and that gain is counted. One that runs out of steps may have up to 50 meV left. The size correction (after Kumagai and Oba) uses a static permittivity taken as 28 to over 200 by axis. In our DFT code's perturbation theory with r²SCAN a polar vibration is too near zero in frequency to fix the permittivity, and that vibration is taken as real and very soft. Of three sites it is on the one that is lowest at a charge of +2, by 0.09 and 0.25 eV in PBEsol. Its other charges were started only there, and on another site its levels may differ. Of the four sites that Te has, only three were calculated.", "VASP then ran HSE06 on five of the defect's structures and on the perfect cell, with the atoms held. Those are the states that were stable in r²SCAN or might become so, and the hybrid hasn't tested any other charge. The valence-band top is the perfect cell's highest level, moved by r²SCAN's step from its k-point to the true top, and the gap of 1.0 eV is HSE06's by our DFT code. Spin–orbit coupling is left out, and may narrow that gap by up to about 1 eV.", "As the Fermi level rises through the gap, the defect's charge goes from +2 to 0, then −2. (+2/0) lies 0.55 eV above the valence-band top and 0.40 eV below the conduction-band bottom. It takes more than one electron at once (negative U), and there the charge +1 lies 0.12 eV higher. (0/−2) lies 0.72 eV above the valence-band top and 0.23 eV below the conduction-band bottom. It takes more than one electron at once, but there the charge −1 lies 0.10 eV higher, so near that a negative U isn't shown.", "Counting from the valence-band top, the study from r²SCAN+rVV10's energies, in the same gap, has (+2/0) at 0.43 eV; (0/−2) at 0.69 eV. Not all of that study's levels are settled.", "At a charge of +2, its 3 nearest Bi (at first 3.05 Å away) move about 0.25 Å outwards. At a charge of 0, its 3 nearest Bi (at first 3.05 Å away) move about 0.1 Å inwards. At a charge of −2, one Bi atom nearby moves 1.3 Å towards the site, and then has 4 Te at 3.02 to 3.60 Å and 2 Bi at 3.17 to 3.29 Å.", "That near the conduction-band bottom, and at so high a charge, (0/−2) may not lie in the gap at all, given the error of the correction for the cell's size. Not every starting structure settled in the search for a distortion that traps an electron at a charge of +2, so a lower state at a charge of +1 may have been missed."]}, "run_times": {"this_property": ["Our DFT code, r²SCAN single point, 2 runs (12 atoms): 7 s (27 k-points) and 13 s (144 k-points) on 4 vCPUs (AMD EPYC).", "Our DFT code, r²SCAN single point with band energies (12 atoms, 98 k-points, bands at 39 k-points): 8 s on 16 vCPUs (AMD EPYC).", "Our DFT code, r²SCAN single point with band energies, 2 runs (12 atoms, 98 k-points): 11 s (bands at 3 k-points) and 43 s (bands at 4 k-points) on 4 vCPUs.", "Our DFT code, HSE06 single point with band energies (12 atoms, 36 k-points, bands at 5 k-points): 1.9 min on 16 vCPUs (AMD EPYC).", "Our DFT code, r²SCAN DFPT Γ-point phonons, permittivity and Born charges with their ground state (12 atoms, 98 k-points, 363-point k-mesh for the density and further k-points of its own for the field's response): 2.9 min on 16 vCPUs (AMD EPYC).", "Our DFT code, r²SCAN DFPT Γ-point phonons with their ground state (12 atoms, 288 k-points): 3.2 min on 16 vCPUs (AMD EPYC).", "pydefect, finite-size charge corrections, 22 runs: 3 to 6 s each on 4 vCPUs, summing to 83 s.", "Its runs, timed or not, include those on the perfect crystal, and the semilocal search for the defect's structures."]}}